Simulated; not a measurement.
{"series": "Reductive elimination of H–OEt from MH(OEt), in the gas", "what_changes": "the central atom, M", "about": "These values are gathered from the members' own records, and the series may have further members that aren't given here. A pair of members is compared in the methods that have both. The methods disagree on it if two put it in opposite orders, each by more than any stated margin, and it's otherwise too close to tell if one is within that margin. Signs are counted likewise. A percentage is null where the mean size is within the margin. Agreement between methods doesn't show that they're right.", "quantities": [{"quantity": "the reaction's enthalpy at 298 K, in kJ/mol", "methods_and_checks": ["Single points, in Gaussian bases, on PBE0-D3(BJ) structures, with shared vibrational and spin–orbit terms. CCSD(T) is in a triple-zeta basis, with MP2's correction to quadruple zeta. A member may never have been made. The check that follows covers only the members that are marked as within it. On 16 measured enthalpies of reductive elimination (of H2, CH4, SiH4 or a halogen, mostly from groups 13 and 14), ωB97M-V is off by a mean of 11 kJ/mol (3.7%), and passes the marks that were set beforehand."], "members": [{"member": "ZnH(OEt)", "ωB97M-V": 23.5, "PBE0-D3(BJ)": 22.7, "r²SCAN-D4": 47.5, "ωB97M(2)": 29.9, "CCSD(T)": 35.6}, {"member": "SeH(OEt)", "ωB97M-V": 90.3, "PBE0-D3(BJ)": 99.1, "r²SCAN-D4": 104.8, "ωB97M(2)": 100.4, "CCSD(T)": 89.8}, {"member": "TeH(OEt)", "note": "Te has a degenerate ground state, whose spin–orbit lowering (about 27 kJ/mol to first order) is treated only roughly, and may be missed in part or wholly. Every method shares that error.", "ωB97M-V": 38.8, "PBE0-D3(BJ)": 46.6, "r²SCAN-D4": 49.4, "ωB97M(2)": 49.4, "CCSD(T)": 42.2}], "agreement": {"margin": 4.0, "all methods": {"on_each_member's_sign": {"agree": 3, "disagree": 0}, "on_each_pair's_order": {"agree": 2, "disagree": 0, "too_close_to_tell": 1}}, "PBE0-D3(BJ) against ωB97M-V": {"on_each_member's_sign": {"agree": 3, "disagree": 0}, "on_each_pair's_order": {"agree": 3, "disagree": 0}, "mean_difference": 5.27, "mean_absolute_difference_as_percent_of_the_mean_size": 11.4, "mean_absolute_difference_in_changes_between_members_as_percent_of_their_mean_size": 14.4}, "r²SCAN-D4 against ωB97M-V": {"on_each_member's_sign": {"agree": 3, "disagree": 0}, "on_each_pair's_order": {"agree": 2, "disagree": 0, "too_close_to_tell": 1}, "mean_difference": 16.4, "mean_absolute_difference_as_percent_of_the_mean_size": 32.2, "mean_absolute_difference_in_changes_between_members_as_percent_of_their_mean_size": 20.1}, "ωB97M(2) against ωB97M-V": {"on_each_member's_sign": {"agree": 3, "disagree": 0}, "on_each_pair's_order": {"agree": 3, "disagree": 0}, "mean_difference": 9.03, "mean_absolute_difference_as_percent_of_the_mean_size": 17.8, "mean_absolute_difference_in_changes_between_members_as_percent_of_their_mean_size": 6.3}, "CCSD(T) against ωB97M-V": {"on_each_member's_sign": {"agree": 3, "disagree": 0}, "on_each_pair's_order": {"agree": 3, "disagree": 0}, "mean_difference": 5.0, "mean_absolute_difference_as_percent_of_the_mean_size": 10.5, "mean_absolute_difference_in_changes_between_members_as_percent_of_their_mean_size": 18.9}}}, {"quantity": "the saddle point's enthalpy over the separate reactants at 298 K, in kJ/mol", "methods_and_checks": ["Single points, in Gaussian bases, on PBE0-D3(BJ) structures, with shared vibrational and spin–orbit terms. CCSD(T) is in a triple-zeta basis, with MP2's correction to quadruple zeta. A member may never have been made. The check that follows covers only the members that are marked as within it. A check on 9 measured activation energies (of β-hydride elimination from alkyls of B, Al and Ga, and of the decay of SiH4, Si2H6 and GeH4) missed its marks, as only 5 gave a saddle in PBE0. With ωB97M-V added for such saddles, 9 of the same cases give one, and ωB97M-V is off by a mean of 10 kJ/mol (6.3%), and most on Si2H6, whose saddle lies under its products. Its changes between like molecules are 83% off, and too few are clear for a verdict."], "members": [{"member": "ZnH(OEt)", "ωB97M-V": 269.7, "PBE0-D3(BJ)": 252.6, "r²SCAN-D4": 246.1, "ωB97M(2)": 269.0, "CCSD(T)": 255.3}, {"member": "SeH(OEt)", "note": "The saddle is a singlet, and leads to products of that spin or to their complex. Reaching the triplet product needs a change of spin, and a saddle in that spin may lie lower.", "ωB97M-V": 169.0, "PBE0-D3(BJ)": 164.0, "r²SCAN-D4": 157.1, "ωB97M(2)": 166.2, "CCSD(T)": 162.4}, {"member": "TeH(OEt)", "note": "The saddle is a singlet, and leads to products of that spin or to their complex. Reaching the triplet product needs a change of spin, and a saddle in that spin may lie lower. Te has a degenerate ground state, whose spin–orbit lowering (about 27 kJ/mol to first order) is treated only roughly, and may be missed in part or wholly. Every method shares that error.", "ωB97M-V": 160.9, "PBE0-D3(BJ)": 151.9, "r²SCAN-D4": 144.8, "ωB97M(2)": 156.5, "CCSD(T)": 152.5}], "agreement": {"margin": 4.0, "all methods": {"on_each_member's_sign": {"agree": 3, "disagree": 0}, "on_each_pair's_order": {"agree": 3, "disagree": 0}}, "PBE0-D3(BJ) against ωB97M-V": {"on_each_member's_sign": {"agree": 3, "disagree": 0}, "on_each_pair's_order": {"agree": 3, "disagree": 0}, "mean_difference": -10.4, "mean_absolute_difference_as_percent_of_the_mean_size": 5.2, "mean_absolute_difference_in_changes_between_members_as_percent_of_their_mean_size": 11.1}, "r²SCAN-D4 against ωB97M-V": {"on_each_member's_sign": {"agree": 3, "disagree": 0}, "on_each_pair's_order": {"agree": 3, "disagree": 0}, "mean_difference": -17.2, "mean_absolute_difference_as_percent_of_the_mean_size": 8.6, "mean_absolute_difference_in_changes_between_members_as_percent_of_their_mean_size": 10.8}, "ωB97M(2) against ωB97M-V": {"on_each_member's_sign": {"agree": 3, "disagree": 0}, "on_each_pair's_order": {"agree": 3, "disagree": 0}, "mean_difference": -2.63, "mean_absolute_difference_as_percent_of_the_mean_size": 1.3, "mean_absolute_difference_in_changes_between_members_as_percent_of_their_mean_size": 3.4}, "CCSD(T) against ωB97M-V": {"on_each_member's_sign": {"agree": 3, "disagree": 0}, "on_each_pair's_order": {"agree": 3, "disagree": 0}, "mean_difference": -9.8, "mean_absolute_difference_as_percent_of_the_mean_size": 4.9, "mean_absolute_difference_in_changes_between_members_as_percent_of_their_mean_size": 7.2}}}]}